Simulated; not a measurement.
{"formula": "BaSr2TeO6", "space_group": "P2_1/c", "property": "elastic stiffness", "method": {"name": "r²SCAN, from the stresses under strains of about 1% with the atoms relaxed, at 0 K", "program": "dft", "known_error": "In our tests of r²SCAN on semiconductors and insulators without moments, the bulk modulus was typically 6% from the measured one (167 crystals), and the shear modulus 4%, mostly too high (57)."}, "notes": ["The constants are the independent ones, in Voigt's notation, with x along a and y in the plane of a and b.", "The first three moduli are a polycrystal's, as Hill's means of Reuss's and Voigt's bounds, and they give the sound speeds and the Debye temperature. The hydrostatic bulk modulus is a single crystal's, in the limit of zero pressure. The minimum conductivity is Cahill's estimate of what vibrations alone would carry in the same solid fully disordered, at high temperature, and isn't the crystal's.", "An elastically stable crystal can still have unstable vibrations.", "The values leave out spin–orbit coupling.", "The remaining notes are on the crystal's structure and ground state.", "The gap in r²SCAN is typically 20 to 30% too narrow, by our tests."], "values": {"bulk_modulus_GPa": 98.4, "shear_modulus_GPa": 44.5, "young_modulus_GPa": 116, "poisson_ratio": 0.3, "elastically_stable": true, "elastic_constants_GPa": {"C11": 163, "C12": 85.0, "C13": 65.3, "C22": 178, "C23": 52.0, "C33": 149, "C44": 41.8, "C55": 47.4, "C66": 44.2, "C15": -2.0, "C25": -13.6, "C35": 16.8, "C46": -6.4}, "density_g_per_cm3": 5.6, "hydrostatic_bulk_modulus_GPa": 97.5, "bulk_modulus_bounds_GPa": [97.5, 99.3], "shear_modulus_bounds_GPa": [43.2, 45.8], "universal_anisotropy_index": 0.33, "bulk_over_shear_modulus": 2.21, "young_moduli_along_x_y_z_GPa": [110, 126, 112], "linear_compressibilities_along_x_y_z_per_TPa": [2.79, 2.9, 4.57], "longitudinal_sound_speed_km_per_s": 5.31, "transverse_sound_speed_km_per_s": 2.82, "mean_sound_speed_km_per_s": 3.15, "debye_temperature_K": 373, "minimum_lattice_thermal_conductivity_W_per_m_K": 0.96}, "structure": {"cell": {"a": 5.91, "b": 6.292, "c": 10.334, "beta": 124.14}, "sites": [["Ba", "2a", 0, 0, 0], ["Sr", "4e", 0.2232, 0.0438, 0.7365], ["Te", "2d", 0.5, 0, 0.5], ["O", "4e", 0.1942, 0.1632, 0.4657], ["O", "4e", 0.2591, 0.7477, 0.9115], ["O", "4e", 0.4085, 0.0814, 0.2945]], "relaxed_in": "r²SCAN", "starting_structure": "a calculated one from the Alexandria database"}, "ground_state": {"method": "r²SCAN", "program": "dft", "energy_above_hull_meV_per_atom": 78, "magnetic_order": "none"}, "run_times": {"this_property": ["r²SCAN relaxation in a fixed cell for the elastic constants, 9 runs (20 atoms, 60 k-points): from 12 s (3 steps) to 20 s (5 steps) on 16 vCPUs (AMD EPYC), summing to 2.4 min."]}}